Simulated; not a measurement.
{"formula": "SrZnBiH", "space_group": "P3m1", "property": "refractive index and optical absorption", "method": {"name": "r²SCAN by independent particles, moved to HSE06's gap, without excitons, local fields, phonons or spin–orbit coupling", "program": "dft", "known_error": "In our test on PbTe, whose gap spin–orbit coupling nearly closes, this method falsely made it a solar cell of 28% efficiency."}, "notes": ["If p, d or f levels of Bi form a band edge, spin–orbit coupling mixes them, which can shrink the spread between polarisations.", "The onsets share the error of HSE06's gap. In our tests on 56 compounds of Tl, Pb or Bi, HSE06 without spin–orbit coupling missed the measured gap by 0.5 eV on average, and was usually too wide.", "The remaining notes are on the crystal's structure and ground state.", "The ground state's two gaps alone don't show whether spin–orbit coupling has inverted the bands.", "Without spin–orbit coupling, the gap in r²SCAN of a compound of Pb, Bi or Po can be far wider than the real one, as it is in PbTe and Bi₂Te₃.", "With spin–orbit coupling a gap in r²SCAN is usually too narrow, unless the bands are inverted, so it needn't be nearer the real one than the gap without."], "caution": "Some of these results are doubtful; see the notes after them.", "values": {"refractive_index_at_long_wavelengths": 3.34, "electronic_permittivity": 11.2, "refractive_index_at_589_nm": 3.81, "refractive_index_at_589_nm_by_polarisation": {"across c": 4.05, "along c": 3.35}, "birefringence_at_long_wavelengths": 0.605, "birefringence_at_589_nm": 0.695, "abbe_number": null, "onset_of_direct_absorption_at_1_per_μm_eV": 1.15, "onset_above_band_gap_eV": 0.03, "onset_of_direct_absorption_at_10_per_μm_eV": 1.92, "direct_absorption_at_589_nm_per_μm": 15, "efficiency_of_an_ideal_solar_cell_0.5_μm_thick_by_direct_absorption_percent": 31.6}, "structure": {"cell": {"a": 4.524, "c": 5.086}, "sites": [["Sr", "1a", 0, 0, 0], ["Zn", "1b", "1/3", "2/3", 0.3907], ["Bi", "1c", "2/3", "1/3", 0.5455], ["H", "1b", "1/3", "2/3", 0.0593]], "relaxed_in": "r²SCAN", "starting_structure": "a calculated one from the Alexandria database"}, "ground_state": {"method": "r²SCAN", "program": "dft", "energy_above_hull_meV_per_atom": 0, "magnetic_order": "none"}, "notes_on_the_results": {"notes": ["Spin–orbit coupling takes much of HSE06's gap, so this spectrum, which lacks it, may be far from the real one.", "Every transition is moved up by 0.29 eV, which makes the least direct gap 1.11 eV, as in HSE06. That is also its band gap.", "The transition across r²SCAN's least direct gap, at A, is allowed: its Kane energy 2|p|²/m is 12.62 eV, as a mean over polarisations (19 across c and 0.00 along c). That is summed over the 2 transitions within about 0.03 eV of the lowest.", "Some polarisation reaches 1 per μm at 1.13 eV, and at 1.71 eV all of them do, a spread of 0.58 eV. By axis, it is first reached at 1.13 eV across c and 1.71 eV along c.", "Up to 8 eV, the mean ε₂, smoothed by 0.1 eV, has a peak of 26 at 3.5 eV.", "Light of 589 nm lies above the direct gap, so the index there is the real part of a complex one, which we haven't tested and which can change fast with the wavelength. The mean index rises by 0.0935 from 656 to 486 nm, for an Abbe number of 30.1, which doesn't count, since the crystal absorbs at or near those wavelengths.", "Sunlight (AM1.5G) offers 44.0 mA/cm² above the band gap of 1.11 eV, of which a film 500 nm thick on a mirror, with no reflection at its front, absorbs 41.8. With only the radiative loss of a perfect absorber with that gap, a film's efficiency would be 31.6%.", "Spin–orbit coupling, which is left out, narrows the least direct gap by 0.61 eV, and may move the onsets by as much. A solar cell's efficiency could be far from this one.", "Spin–orbit coupling may invert these bands, which would make this spectrum's edge false."]}, "run_times": {"this_property": ["HSE06 single point with band energies (4 atoms, 180 k-points, bands at 2 k-points): 22 s on 16 vCPUs (Intel Xeon).", "r²SCAN single point with independent-particle optics (4 atoms, 448 k-points, 42 bands, k·p interpolation between the k-points): 34 s on 4 vCPUs (Intel Xeon).", "r²SCAN single point with independent-particle optics (4 atoms, 448 k-points, 1 k-point for the optics, 12 empty bands): 15 s on 4 vCPUs (Intel Xeon).", "Together these used 9.1 vCPU-minutes."]}}